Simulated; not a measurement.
{"formula": "LiYW2O8", "space_group": "P2/c", "property": "surface energy and band edges", "of": {"face": "(0 1 0)", "termination": "4 O, with Y at 0.33 Å beneath it as cut"}, "method": {"name": "r²SCAN on a slab, with HSE06 for the band edges that are marked so", "program": "dft", "known_error": "In our tests on ten faces, ionisation energies were on average 0.4 eV off in HSE06 and 0.8 in r²SCAN, and up to 1.1 and 1.7 too low (MgO), and seven faces' affinities 0.3 and 0.4 eV off on average, and up to 0.9 and 1.2; the surface energy is untested."}, "notes": ["The cut breaks 8.1 Y–O (2.36 Å) bonds per nm², besides 8.1 Li–O (2.77 Å) contacts, for the two new faces together.", "The slab is bare and stoichiometric. A learned potential (PET-OMat) chose its cut and starting positions, from which r²SCAN relaxed it, with its middle held. A reconstruction may have been missed.", "The values leave out spin–orbit coupling.", "The remaining notes are on the crystal's structure and ground state.", "In a wide-gap oxide of Ti, V, Nb, Ta, Mo or W, the gap in r²SCAN is typically 0 to 15% below the measured edge of absorption, by our tests."], "caution": "Some of these results are doubtful; see the notes after them.", "structure": {"cell": {"a": 4.973, "b": 5.891, "c": 10.895, "beta": 113.89}, "sites": [["Li", "2e", 0, 0.2466, 0.25], ["Y", "2f", 0.5, 0.8113, 0.25], ["W", "4g", 0.266, 0.3204, 0.018], ["O", "4g", 0.1489, 0.3923, 0.5954], ["O", "4g", 0.2256, 0.1309, 0.1363], ["O", "4g", 0.2861, 0.1334, 0.893], ["O", "4g", 0.3515, 0.4132, 0.387]], "relaxed_in": "r²SCAN", "starting_structure": "a calculated one from the Materials Project", "slab": {"atoms": 72, "thickness_A": 17.7, "surface_cell": {"a": 4.97, "b": 9.98, "gamma": 93.2}}}, "values": {"surface_energy_J_per_m2": 0.48, "ionisation_energy_eV": 7.82, "electron_affinity_eV": 3.77, "ionisation_energy_hse06_eV": 8.58, "electron_affinity_hse06_eV": 3.46, "gap_at_face_eV": 4.05, "tensile_surface_stress_averaged_over_directions_N_per_m": 0.4, "outer_atoms_move_out_from_slab_middle_A": {"O": {"least": -0.06, "greatest": 0.12}}}, "ground_state": {"method": "r²SCAN", "program": "dft", "energy_above_hull_meV_per_atom": 0, "magnetic_order": "none"}, "notes_on_the_results": {"notes": ["The surface energy isn't converged with thickness: a thinner slab gives 0.54 J/m².", "The surface stress isn't converged with thickness: a thinner slab gives 0.7 N/m."]}, "run_times": {"this_property": ["The learned potential PET-OMat, first guess at the structure, which DFT may not use (24 atoms): 11 s on 4 vCPUs (AMD EPYC).", "The learned potential PET-OMat, screening and relaxations of candidate slabs, 4 runs: from 2.0 min (at most 128 atoms, 1 face) to 15 min (at most 128 atoms, 14 faces) on 16 vCPUs (AMD EPYC), summing to 25 min.", "r²SCAN relaxation in a fixed cell, 10 runs (cell with vacuum): from 17 s (48 atoms, 8 k-points, 6 steps) to 81 s (120 atoms, 6 k-points, 8 steps) on 16 vCPUs (AMD EPYC), summing to 7.6 min.", "r²SCAN single point, 14 runs (cell with vacuum): from 14 s (48 atoms, 15 k-points) to 63 s (120 atoms, 8 k-points) on 16 vCPUs (AMD EPYC), summing to 6.2 min.", "r²SCAN single point, 4 runs: from 11 s (24 atoms, 50 k-points) to 19 s (48 atoms, 6 k-points, cell with vacuum) on 4 vCPUs (AMD EPYC), summing to 55 s.", "r²SCAN single point with band energies, 5 runs (bands at 22 k-points, cell with vacuum): from 46 s (72 atoms, 15 k-points) to 83 s (120 atoms, 8 k-points) on 16 vCPUs (AMD EPYC), summing to 5.2 min.", "r²SCAN single point with band energies, 2 runs (24 atoms, bands at 1 k-point): 7 s (16 k-points) and 10 s (30 k-points) on 4 vCPUs (AMD EPYC).", "HSE06 single point with band energies (24 atoms, 16 k-points, bands at 2 k-points): 15 s on 16 vCPUs (AMD EPYC).", "HSE06 single point, 5 runs (6 k-points, cell with vacuum): from 48 s (48 atoms) to 2.2 min (72 atoms) on 16 vCPUs (AMD EPYC), summing to 9.2 min.", "Together these used 14 vCPU-hours.", "These runs were for 5 cuts of its faces together."]}}